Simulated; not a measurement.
{"formula": "SrGa3", "space_group": "P6_3/mmc", "property": "orbital make-up of the electronic states", "method": {"name": "r²SCAN, with Löwdin's projections of the states", "program": "our DFT code", "known_error": "In our tests on 61 crystals, our DFT code and VASP agreed within 0.05 eV on a centre and 1 point on a share nine times in ten, but another choice of orbitals often changes a share by 10 to 60% of itself, and typically moves a centre by 0.1 eV, or by 0.3 for an early metal's d and 0.7 for a metal's p."}, "notes": ["Our DFT code projects the states on free atoms' orbitals, made orthogonal by Löwdin's method, and our own script averages over energy, so counts and shares are approximate.", "A shell's centre is the mean energy of the middle 80% of its filled states, over all its element's atoms, and its marks are the means around their 10% and 90% points. Its count includes its share of the bonds, so a formally empty shell has one too.", "Energies are from the Fermi level, and states are counted down to −17 eV. A shell may have gaps between its marks, so its centre is a mean and needn't be a level. Weight in a distant band can pull a mark far out, and the centre too.", "Densities of states are of both spins, and are converged to about 5%, except beside narrow peaks and in dips. Those at the Fermi level are averaged over about 0.1 eV, so beside a steep edge they take in its tail.", "The rest of the states lies in shells that aren't named, such as most elements' outer s, or in no orbital, as between the atoms. Most metals' empty p shells aren't projected on, so their neighbours' counts and shares take in part of that weight.", "The empty d shell of Sr is projected on for the shares, and not for the counts.", "The d shell of Sr is wide enough to take in part of the neighbours' states, so its weight at the Fermi level can be too high."], "values": {"filled_shells": {"Ga 4s": {"electrons_per_atom": 1.3, "centre_eV": -5.45, "lower_mark_eV": -9.6, "upper_mark_eV": -1.5}, "Ga 4p": {"electrons_per_atom": 2.2, "centre_eV": -2.89, "lower_mark_eV": -7.9, "upper_mark_eV": -0.4}}, "states_at_the_fermi_level_per_eV_per_atom": 0.48, "mean_states_per_eV_per_atom_in_ranges_from_the_fermi_level": {"−1.5 to 0 eV": 0.48, "−0.3 to 0 eV": 0.54, "0 to 0.3 eV": 0.41, "0 to 1.5 eV": 0.32}, "shares_at_the_fermi_level_percent": {"Ga 4p": 61, "Sr 4d": 30, "Ga 4s": 6, "the rest": 2}, "states_at_the_fermi_level_per_eV_per_atom_of_its_element": {"Sr 4d": 0.58, "Ga 4s": 0.04, "Ga 4p": 0.39}}, "structure": {"cell": {"a": 6.967, "c": 4.423}, "sites": [["Sr", "2c", "1/3", "2/3", 0.25], ["Ga", "6h", 0.866, 0.732, 0.25]], "relaxed_in": "r²SCAN", "starting_structure": "a calculated one from the Alexandria database"}, "ground_state": {"method": "r²SCAN", "program": "our DFT code", "energy_above_hull_meV_per_atom": 121, "magnetic_order": "none"}, "notes_on_the_results": {"notes": ["Within 1.5 eV of the Fermi level the density of states, per eV and atom and averaged over about 0.1 eV, is highest (0.60) at −0.40 eV. It stays above half of that from −2.33 to +0.42 eV, which reaches beyond those 1.5 eV. Within 1.5 eV of the Fermi level it is lowest (0.25) at +0.55 eV."]}, "run_times": {"this_property": ["Our DFT code, r²SCAN single point with density of states, 2 runs (8 atoms, 288 k-points, 1,815-point k-mesh for the density of states): 34 to 36 s each on 4 vCPUs (AMD EPYC).", "Of these, the runs added for the analysis of the shells (methods run: r²SCAN) used 2.3 vCPU-minutes.", "Of these, the runs added for the analysis of the Fermi level (methods run: r²SCAN) used 2.4 vCPU-minutes.", "A calculation may also rest on runs that weren't added for it."]}}